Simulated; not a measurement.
{"formula": "Hf3CoGe3", "space_group": "C2/m", "property": "plasma frequency and Fermi velocity", "method": {"name": "r²SCAN", "program": "The DFT code and BoltzTraP2 26.3.1", "known_error": "In our tests on 28 metals, its plasma frequencies missed the measured ones by 13% in the median and were mostly too high, most of all in the magnets Fe and FeSn, at 1.7 and 2.6 times the measured."}, "notes": ["BoltzTraP2 interpolated the bands from 1796 irreducible k-points. The sums over the Fermi surface are at 300 K, without spin–orbit coupling. The plasma frequency is Drude's, unscreened. All electrons are taken to have one mean free path λ, which isn't calculated. Correlations that make electrons heavier are left out.", "The remaining notes are on the crystal's structure and ground state.", "r²SCAN puts the magnetic metals Cr, Fe and Co too low in energy beside many of their compounds, so one that has been made can seem unstable, most of all where that element is among its competing phases."], "values": {"plasma_frequency_eV": 2.37, "rms_fermi_velocity_1e5_m_per_s": 3.09, "resistivity_times_mean_free_path_1e-16_ohm_m2": 28.2, "lowest_plasma_frequency_eV": 2.0, "highest_plasma_frequency_eV": 2.71, "resistivity_times_mean_free_path_along_best_axis_1e-16_ohm_m2": 21.4, "resistivity_times_mean_free_path_along_worst_axis_1e-16_ohm_m2": 42.0}, "structure": {"cell": {"a": 9.81, "b": 3.862, "c": 13.246, "beta": 109.9}, "sites": [["Hf", "4i", 0.0157, 0, 0.3807], ["Hf", "4i", 0.1035, 0, 0.922], ["Hf", "4i", 0.2379, 0, 0.2345], ["Co", "4i", 0.2623, 0, 0.6184], ["Ge", "4i", 0.3512, 0, 0.4635], ["Ge", "4i", 0.3763, 0, 0.924], ["Ge", "4i", 0.4835, 0, 0.7637]], "relaxed_in": "r²SCAN", "starting_structure": "a calculated one from the Alexandria database"}, "ground_state": {"method": "r²SCAN", "program": "dft", "energy_above_hull_meV_per_atom": 4, "magnetic_order": "none"}, "notes_on_the_results": {"notes": ["The plasma frequency is 2.71 eV at 9° from a, 2.35 along b and 2.00 at 9° from the normal to the ab plane, with a root mean square of 2.37. On their own k-mesh, these sums have 0.38 states per eV and atom at the Fermi level.", "The resistivity times λ is 21.4 × 10⁻¹⁶ Ω m² at 8° from a, 27.9 along b and 42.0 at 8° from the normal to the ab plane, with a harmonic mean of 28.2."]}, "run_times": {"this_property": ["r²SCAN single point with band energies, 8 runs (14 atoms, 225 k-points): from 22 s (bands at 82 k-points) to 71 s (bands at 614 k-points) on 16 vCPUs (AMD EPYC), summing to 6.2 min.", "BoltzTraP2, band interpolation and Boltzmann transport, 4 runs (14 atoms, 6 bands): from 3 s (82 irreducible k-points) to 14 s (1,796 irreducible k-points) on 4 vCPUs (Intel Xeon), summing to 24 s.", "Together these used 1.7 vCPU-hours."]}}